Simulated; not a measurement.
{"formula": "NaCr2MoF8", "space_group": "C2/m", "property": "altermagnetism and spin splitting", "method": {"name": "r²SCAN+U (U = 1 eV on Cr and 2.7 eV on Mo)", "program": "dft", "known_error": "Its classing of a given order agreed with a second analysis for all 137 antiferromagnets in our tests, so it is as sure as the calculated order and structure."}, "notes": ["The remaining notes are on the crystal's structure and ground state.", "The gap in r²SCAN+U may be too narrow, but a U on Mo or W can also open a gap in a crystal that is really a metal.", "r²SCAN+U can choose the wrong magnetic order, or give one to a crystal that really has none."], "caution": "The crystal's structure or ground state is in some doubt; see the notes after the results.", "structure": {"cell": {"a": 7.04, "b": 6.728, "c": 6.878, "beta": 94.9}, "sites": [["Na", "2a", 0, 0, 0], ["Cr", "4i", 0.4914, 0, 0.757], ["Mo", "2c", 0, 0, 0.5], ["F", "4i", 0.2958, 0, 0.5259], ["F", "4i", 0.3148, 0, 0.0255], ["F", "8j", 0.0013, 0.2015, 0.7276]], "relaxed_in": "r²SCAN+U (U = 1 eV on Cr and 2.7 eV on Mo)", "starting_structure": "a calculated one from the Alexandria database"}, "values": {"is_altermagnet": false, "largest_spin_moment_within_a_sphere_μB": 3.06}, "ground_state": {"method": "r²SCAN+U", "program": "dft", "energy_above_hull_meV_per_atom": 87, "magnetic_order": "antiferromagnetic"}, "notes_on_the_results": {"notes": ["In the calculated order, spins are parallel out to 3.75 Å, and opposed in all of the Cr–Mo pairs at 3.80 Å and in none at 4.13 Å. The real crystal's pattern can be another.", "It isn't an altermagnet, since a translation takes one spin's atoms to the other's, which makes the two spins' bands the same at every k-point. None of the orders that were searched is one.", "The remaining notes are on the crystal's structure and ground state.", "The lowest calculated mixture of competing phases rests on the fitted energy of Mo, with which that metal's compounds are usually off by 0.1 eV for each of its atoms, and seldom by over 0.3. Alloys and other metal-rich compounds of Mo are left out in r²SCAN+U, and one of them might lower the mixture."]}}